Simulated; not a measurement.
{"formula": "TmAuAl", "space_group": "Pnma", "property": "Bader charges", "method": {"name": "r²SCAN, with Bader's analysis of the density", "program": "our DFT code", "known_error": "In our tests on ten compounds of lanthanides with 4f in the core, our DFT code's charge on the lanthanide was 0.03 to 0.08 e higher than VASP's, and no other element's differed by more."}, "notes": ["A Bader charge is not an oxidation state: in a salt it's usually smaller, and in an alloy it also counts how the atoms share the space.", "Our own script averages the atoms' charges, and gives any maximum of the density on a bond between two like atoms of a non-metal or metalloid to those atoms.", "Electrons between the atoms, as in an electride, count as an atom's unless the density has a maximum there.", "The values leave out spin–orbit coupling.", "The remaining notes are on the crystal's structure and ground state.", "Tm is calculated as trivalent, with its 4f electrons held in the core, so their moment and levels are left out. Its PAW file is pslibrary's, regenerated with an added f projector that was set by agreement with VASP.", "The ground state's values with spin–orbit coupling are our DFT code's without it, plus the changes that VASP finds in r²SCAN, since our DFT code can't add it with our PAW files that hold 4f electrons in the core."], "structure": {"cell": {"a": 7.068, "b": 4.395, "c": 7.716}, "sites": [["Tm", "4c", 0.0086, 0.25, 0.1975], ["Au", "4c", 0.2834, 0.25, 0.9044], ["Al", "4c", 0.1721, 0.25, 0.5775]], "relaxed_in": "r²SCAN", "starting_structure": "a calculated one from the Materials Project"}, "values": {"mean_charges_e": {"Tm": 1.65, "Au": -2.96, "Al": 1.31}, "mean_basin_volumes_Å3": {"Tm": 15.8, "Au": 33.6, "Al": 10.5}}, "ground_state": {"method": "r²SCAN", "program": "our DFT code", "energy_above_hull_meV_per_atom": 5, "magnetic_order_without_4f_moments": "none"}, "notes_on_the_results": {"notes": ["The remaining notes are on the crystal's structure and ground state.", "The crystal lies 5 meV per atom above another structure of this formula, one built by analogy with a form of LuAuAl, in space group P-62m."]}, "run_times": {"this_property": ["Our DFT code, r²SCAN single point with Bader charges (12 atoms, 400 k-points): 17 s on 16 vCPUs (AMD EPYC)."]}}